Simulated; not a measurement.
{"formula": "CeCoIn5", "space_group": "P4/mmm", "property": "the elastic constants, and the bulk, shear and Young's moduli", "method": {"name": "small strains, starting from the crystal as relaxed in rev-vdW-DF2", "program": "VASP 6.6.1", "run_in": "rev-vdW-DF2", "as_run": ["VASP strained the relaxed crystal, in rev-vdW-DF2."], "in_general": "The cell is strained slightly along each independent direction, its atoms are relaxed, and the elastic constants are read from the stresses, in the ground state's own method and magnetic order. The moduli are Hill's means for a dense polycrystal at 0 K. They say how a perfect crystal gives at first, and nothing of when it yields or breaks. Our DFT code, VASP or ABINIT gives the forces and stresses, and our own scripts fit the constants to them. Outside our DFT code they also relax the atoms, and they correct VASP's stress for its cutoff."}, "notes": ["VASP strained the relaxed crystal, in rev-vdW-DF2."], "structure": {"cell": {"a": 4.612, "c": 7.529}, "sites": [["Ce", "1a", 0, 0, 0], ["Co", "1b", 0, 0, 0.5], ["In", "1c", 0.5, 0.5, 0], ["In", "4i", 0, 0.5, 0.3084]], "relaxed_in": "rev-vdW-DF2", "starting_structure": "a measured one from the Crystallography Open Database"}, "values": {"bulk_modulus_in_GPa": null, "shear_modulus_in_GPa": null, "Young's_modulus_in_GPa": null}, "notes_on_the_results": {"notes": ["Stiffness: no result. A strained cell's calculation didn't finish."]}, "run_times": {"this_calculation": ["The learned potential PET-OMat, finite-difference Hessian to precondition DFT's relaxation (7 atoms): 10 s on 4 vCPUs (AMD EPYC).", "VASP, rev-vdW-DF2 relaxation in a fixed cell for the elastic constants, unfinished (7 atoms, 2,025 k-points, spin-polarised): 6.0 h on 16 vCPUs (AMD EPYC).", "Together these used 96 vCPU-hours."]}}